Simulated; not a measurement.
{"material": "amorphous Si₆₉Ba₂₅Al₆ oxide", "family": "silicate glasses and oxynitrides", "design": {"base": "Si", "second": "Ba", "second_percent": 25, "third": "Al", "third_percent": 6, "fourth": null, "fourth_percent": 0, "nitrogen": 0}, "nominal_atomic_percent": {"Al": 2.21, "Ba": 9.19, "O": 63.24, "Si": 25.37}, "method": "One cell of this glass, which learned potentials quenched from the melt and DFT then relaxed. One cell's values scatter about the glass's. Springs kept the hot anions from pairing. So fast a quench leaves more disorder than a real glass has, and the composition may really crystallise or unmix. VASP then calculated the cells in r²SCAN+rVV10 at one k-point, without spin. A cell counts as relaxed if no force is over 0.15 eV/Å. A learned potential proposes how the ions follow a strain or a field, and directions in which it slides are pinned. That can leave one cell's modulus a fifth too high. The moduli are Voigt's averages, an upper bound. Neighbours are counted within 1.32 times the cation's usual distance to its three nearest anions, and their means are over the cations. The mean bond length averages each kind of bond's median. The formation energy is from the elements' crystals and molecules, whose runs had their own cutoff and k-meshes, with no correction. The electrons' responses are plain r²SCAN's. The spectrum is of independent electrons on a finer mesh, with the empty bands raised by HSE06's shift. Tauc's line is fitted where α is 30,000 to 200,000 per cm, and no gap is given where it ends well below the cells' lowest transitions. The index is at 633 nm, from ε∞ in a finite field, with that spectrum's dispersion.", "check_against_measurements": {"summary": "Against measurements on dense films and bulk glasses of oxides and oxynitrides, this method's mean error, and its root-mean-square error in a change, were: density 1% low and 5% (45 cases); Young's modulus 18% low and 21% (29 cases); index 1% high and 3% (34 cases); dielectric constant κ 3% low and 37% (76 cases); Tauc gap 13% low and 23% (31 cases, and 1 with no value). Over amorphous materials of all sorts, they were 1% high and 2% for 50 bond lengths, and 1% high and 13% for 53 coordination numbers. No formation energy or thermal conductivity was compared.", "properties": {"density": {"bar": "met", "least_change_taken_as_resolved": "12%"}, "Young's modulus": {"bar": "missed, with an error in a change of 21% (23% among films), against a bar of 11% and 64% for predicting no change", "least_change_taken_as_resolved": "26%"}, "refractive index": {"bar": "missed, with an error in a change of 4.1% among films, against a bar of 3.5% and 19% for predicting no change", "least_change_taken_as_resolved": "7%"}, "dielectric constant κ": {"bar": "missed, with an error in a change of 37% (45% among films), against a bar of 15% and 90% for predicting no change", "least_change_taken_as_resolved": "57%"}, "Tauc gap": {"bar": "missed, with an error in a change of 23%, against a bar of 9% and 39% for predicting no change", "least_change_taken_as_resolved": "26%"}, "mean bond length": {"bar": "missed, with an error in a change of 2.7% among films, against a bar of 2% and 22% for predicting no change", "least_change_taken_as_resolved": "4%"}, "mean coordination number": {"bar": "missed, with an error in a change of 13% (15% among films), against a bar of 10% and 69% for predicting no change", "least_change_taken_as_resolved": "17%"}}}, "atoms_in_the_cell": {"Al": 2, "Ba": 9, "O": 62, "Si": 25}, "density_g_per_cm3": 3.326, "youngs_modulus_gpa": 64.234, "mean_coordination": 4.75, "mean_bond_length_angstrom": 2.075, "formation_energy_ev_per_atom": -3.122, "static_dielectric_constant": 7.261, "refractive_index": 1.587, "tauc_gap_ev": 6.035, "bulk_modulus_gpa": 43.705, "shear_modulus_gpa": 25.59, "electronic_dielectric_constant": 2.481, "hse06_gap_between_levels_at_gamma_ev": 5.286, "failures": [], "structure_from_the_learned_potential": {"cubic_cell_side_angstrom": 11.491, "positions_angstrom": {"Al": [[7.691, 6.457, 9.66], [10.116, 10.182, 10.886]], "Ba": [[0.407, 11.283, 7.353], [9.297, 7.497, 1.872], [3.618, 2.932, 1.803], [8.812, 0.675, 4.178], [4.292, 4.486, 5.198], [4.057, 8.682, 6.554], [4.174, 6.795, 11.031], [9.099, 8.225, 6.239], [5.575, 2.935, 8.528]], "O": [[8.04, 5.161, 2.925], [4.628, 8.997, 9.207], [8.11, 6.36, 7.968], [7.166, 9.609, 8.425], [5.79, 11.041, 6.755], [0.972, 1.553, 1.494], [10.9, 8.628, 11.055], [9.855, 2.061, 1.495], [5.964, 0.129, 4.127], [3.673, 0.025, 5.39], [1.768, 9.624, 3.675], [6.655, 7.754, 10.238], [7.986, 8.231, 3.818], [2.984, 2.335, 4.254], [1.592, 4.251, 9.644], [6.96, 4.925, 10.072], [10.444, 4.255, 9.228], [6.358, 10.357, 10.839], [8.95, 1.746, 10.449], [6.608, 10.202, 1.996], [7.857, 3.443, 0.607], [11.21, 11.366, 11.478], [0.265, 3.83, 2.463], [1.088, 4.643, 4.76], [1.994, 6.687, 8.664], [0.342, 6.414, 6.604], [3.304, 5.565, 1.808], [3.17, 6.801, 4.308], [1.363, 8.86, 7.285], [5.938, 6.548, 3.436], [2.084, 1.568, 6.809], [6.415, 7.642, 5.901], [4.025, 5.049, 9.012], [9.137, 3.114, 4.358], [5.457, 2.05, 6.018], [8.488, 3.782, 7.538], [1.909, 10.539, 1.207], [0.096, 6.047, 10.814], [8.438, 5.471, 5.537], [5.311, 3.27, 11.289], [9.144, 6.783, 10.576], [8.724, 9.957, 0.451], [11.246, 10.99, 2.644], [1.129, 0.431, 4.718], [10.952, 7.572, 8.682], [2.16, 4.604, 7.1], [7.586, 0.793, 0.948], [9.752, 10.938, 9.315], [7.574, 0.736, 8.443], [5.404, 9.019, 4.008], [11.078, 3.843, 6.756], [10.864, 10.025, 5.047], [6.171, 4.761, 6.903], [4.043, 10.59, 2.504], [10.056, 1.805, 8.128], [1.019, 6.422, 2.753], [2.96, 8.144, 1.908], [5.631, 3.911, 3.054], [6.33, 5.508, 1.02], [10.302, 5.567, 3.792], [8.438, 10.823, 6.389], [11.451, 3.435, 11.446]], "Si": [[5.503, 10.373, 3.165], [9.068, 0.894, 9.09], [7.688, 5.143, 6.967], [7.264, 10.914, 7.447], [2.52, 5.118, 8.616], [2.714, 6.692, 2.796], [6.512, 7.808, 4.328], [0.581, 11.454, 1.301], [0.494, 10.569, 4.081], [2.699, 9.68, 2.344], [10.009, 3.442, 7.895], [0.842, 7.467, 7.783], [10.636, 7.263, 10.251], [7.299, 10.693, 0.618], [2.485, 1.247, 5.3], [11.34, 2.733, 1.382], [6.417, 5.213, 2.65], [0.76, 4.863, 6.313], [6.134, 9.185, 9.65], [8.948, 4.662, 4.201], [6.556, 4.228, 11.472], [0.143, 4.511, 10.285], [8.55, 2.019, 0.494], [5.205, 0.573, 5.577], [0.325, 5.134, 3.423]]}}, "structure_relaxed_by_dft": {"cubic_cell_side_angstrom": 11.421, "positions_angstrom": {"Al": [[7.631, 6.436, 9.609], [10.078, 10.116, 10.798]], "Ba": [[0.446, 11.228, 7.339], [9.271, 7.487, 1.873], [3.634, 2.878, 1.764], [8.752, 0.693, 4.117], [4.278, 4.459, 5.118], [3.997, 8.607, 6.464], [4.14, 6.802, 11.009], [9.074, 8.184, 6.215], [5.507, 2.882, 8.474]], "O": [[8.041, 5.145, 2.865], [4.544, 8.973, 9.154], [8.063, 6.336, 7.923], [7.102, 9.533, 8.351], [5.721, 10.973, 6.7], [0.973, 1.541, 1.545], [10.881, 8.575, 11.018], [9.787, 2.012, 1.537], [5.946, 0.121, 4.083], [3.628, 0.036, 5.313], [1.772, 9.578, 3.667], [6.579, 7.72, 10.182], [7.945, 8.188, 3.811], [2.948, 2.337, 4.174], [1.532, 4.173, 9.553], [6.922, 4.889, 9.983], [10.318, 4.239, 9.162], [6.301, 10.339, 10.74], [8.904, 1.683, 10.401], [6.57, 10.079, 1.956], [7.863, 3.448, 0.587], [11.142, 11.328, 11.39], [0.228, 3.874, 2.415], [1.127, 4.609, 4.715], [1.98, 6.638, 8.645], [0.352, 6.364, 6.567], [3.338, 5.503, 1.915], [3.162, 6.835, 4.358], [1.359, 8.813, 7.245], [5.913, 6.469, 3.437], [2.084, 1.609, 6.753], [6.37, 7.589, 5.895], [3.994, 4.999, 9.069], [9.153, 3.125, 4.329], [5.426, 2.056, 5.944], [8.402, 3.755, 7.447], [1.887, 10.453, 1.178], [0.072, 5.972, 10.787], [8.326, 5.46, 5.481], [5.329, 3.176, 11.216], [9.07, 6.781, 10.539], [8.678, 9.91, 0.413], [11.154, 10.886, 2.624], [1.08, 0.458, 4.685], [10.882, 7.517, 8.644], [2.198, 4.584, 7.059], [7.505, 0.795, 0.972], [9.703, 10.837, 9.218], [7.51, 0.722, 8.384], [5.364, 8.944, 3.977], [11.028, 3.809, 6.705], [10.804, 9.934, 5.049], [6.072, 4.766, 6.895], [4.028, 10.551, 2.471], [9.982, 1.788, 8.057], [1.038, 6.439, 2.753], [2.991, 8.094, 1.915], [5.683, 3.82, 3.028], [6.277, 5.467, 0.996], [10.264, 5.604, 3.825], [8.368, 10.759, 6.312], [11.333, 3.339, 11.355]], "Si": [[5.484, 10.292, 3.13], [9.01, 0.867, 9.02], [7.597, 5.134, 6.923], [7.2, 10.838, 7.377], [2.51, 5.07, 8.595], [2.729, 6.675, 2.839], [6.476, 7.742, 4.32], [0.569, 11.382, 1.296], [0.479, 10.499, 4.07], [2.693, 9.631, 2.33], [9.922, 3.423, 7.816], [0.84, 7.417, 7.746], [10.578, 7.212, 10.215], [7.247, 10.63, 0.595], [2.45, 1.266, 5.239], [11.261, 2.71, 1.399], [6.411, 5.158, 2.619], [0.791, 4.818, 6.269], [6.06, 9.146, 9.577], [8.915, 4.667, 4.174], [6.537, 4.188, 11.382], [0.095, 4.444, 10.222], [8.502, 1.994, 0.507], [5.164, 0.574, 5.515], [0.34, 5.145, 3.409]]}}, "run_times": ["melt and quench on the learned potential PET-MAD-S 1.6 (with VASP's single points, to correct its pressure), 6 runs (98 atoms): 7,192 to 8,892 s each on 4 vCPUs (AMD EPYC).", "r²SCAN+rVV10 relaxation in VASP, 6 runs (98 atoms): 492 to 1,660 s each on 16 vCPUs (AMD EPYC, Intel Xeon).", "r²SCAN response to a field in VASP, 4 runs (98 atoms): 701 to 2,454 s each on 16 vCPUs (AMD EPYC, Intel Xeon).", "r²SCAN+rVV10 force constants in VASP, 4 runs (98 atoms): 549 to 1,303 s each on 16 vCPUs (AMD EPYC).", "r²SCAN+rVV10 elastic constants in VASP, 6 runs (98 atoms): 777 to 2,024 s each on 16 vCPUs (AMD EPYC, Intel Xeon).", "HSE06 levels in VASP, 4 runs (98 atoms): 221 to 315 s each on 16 vCPUs (AMD EPYC).", "r²SCAN optical spectrum in VASP, 4 runs (98 atoms): 522 to 924 s each on 16 vCPUs (AMD EPYC, Intel Xeon)."]}